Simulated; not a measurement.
{"fragment": "SiHCl2", "formula": "SiHCl2", "face": "C54-TiSi₂(111)", "about": "Part of a network of reactions for the thermal atomic layer deposition of TiSi2 on itself. The slab was cut from the crystal at rev-vdW-DF2's lattice (a = 4.805, b = 8.267, c = 8.541 Å), and is 6.9 Å thick, with its lowest 42% of atoms held and Si outermost. In rev-vdW-DF2 it had the lowest surface energy of 26 endings of 9 low-index faces that aren't polar, each in its smallest cell, at chemical potentials midway between those of the film's equilibria with its two neighbouring solids. In rev-vdW-DF2's tests of this slab with Cl, CO and an adatom, a finer k-mesh than the energies' moved an energy of adsorption by up to 0.01 eV (1.1%), a wider cell (where the site was the same) by 0.006 eV (0.5%), and more held layers by 0.04 eV (3.5%), where the percentages are of those energies' mean size. The film is taken to be this form of the crystal, though it may grow in another, or be amorphous.", "method": "Plane-wave PAW DFT. rev-vdW-DF2 made the structures and vibrations, from starts that learned potentials proposed, and r²SCAN+rVV10, optB88-vdW and RPBE are single points on those structures. optB88-vdW is close kin to rev-vdW-DF2, so their agreement shows little, and RPBE has no dispersion, so it binds large fragments too weakly. A star marks what is adsorbed. Each fragment is alone in its cell on a clean face, where a film that grows is crowded and rough. Energies are electronic, with no zero-point energy unless they say so. The slab is Ti24Si48, with its lowest 30 atoms held, in a cell of 1.36 nm² by 22.5 Å, with a dipole correction. Its k-mesh is 2×2 shifted for structures and 3×3 for energies, which are extrapolated from a Gaussian smearing of 0.2 eV. Each energy had a search for lower electronic states. rev-vdW-DF2's also tested for a magnet, and the other methods have spin only where it found one. Free molecules and solids were relaxed in rev-vdW-DF2 too, in cells and meshes of their own, and each method has one cutoff for them and the slab. Atoms count as bonded within 1.22 times the sum of their covalent radii plus 0.1 Å, and hollows of different stacking aren't told apart. Wavenumbers are with the slab held still, so by the reduced mass the stretch of a bond to one of its atoms is too low, by up to about half where that atom is much the lighter.", "search": "The learned potential PET-MAD relaxed 112 starts, which were made by docking it at random sites. It then tried 64 changes to the lowest. Another learned potential relaxed 144 more starts. DFT relaxed 5 of the proposed structures.", "known_errors": ["Against 9 binding energies of H, O and small molecules on Ru, Rh and Ir, derived from measurements, the mean absolute error was 0.33 eV (29% of the mean size) in rev-vdW-DF2, 0.49 (43%) in r²SCAN+rVV10, 0.33 (29%) in optB88-vdW and 0.29 (25%) in RPBE. In rev-vdW-DF2, all of them were too strong. RPBE's error is mostly that of NH₃ and two alkanes, which it binds too weakly or not at all. In rev-vdW-DF2, 7 differences between them of over 0.2 eV (0.61 on average) were 25% off, and 100% had the right sign. So rev-vdW-DF2 missed our pass mark (0.2 eV and 25%, with differences under 50% off and 85% right in sign). Trends between faces are barely tested. No measured case had a halogen, a precursor or a large ligand, or was on Mo or a compound.", "A random 75 early fragments were searched again, about three times as hard and from another seed. In rev-vdW-DF2 that found a state over 0.1 eV lower (3% of a mean formation energy) in 6 of them, by at most 0.8 eV. The larger ones among them had had about 50 to 65 starts on PET-MAD, where later ones have 112."], "first_starts_that_became_something_else_on_PET-MAD": {"SiH* + 2 Cl*": 5, "SiHCl* + Cl*": 3, "SiCl2* + H*": 2}, "formation_energy_eV": {"reaction": "2 HCl(g) + SiH4(g) → SiHCl2* + 2.5 H2(g)", "rev-vdW-DF2": -2.3, "r²SCAN+rVV10": -2.29, "optB88-vdW": -2.34, "RPBE": -1.38, "range": "0.96 eV, 46% of their mean size (0.05 eV without RPBE)", "signs": "agree"}, "in_rev-vdW-DF2": {"bonded": "Si to 1 Ti", "bonds_to_the_slab_Å": {"Si2–Ti(s)": [2.63]}, "own_bonds_Å": {"Cl1–Si2": 2.13, "Si2–H3": 1.5, "Si2–Cl4": 2.14}, "bader_charge_e": -0.45, "bader_charges_e": {"Cl1": -0.74, "Si2": 1.67, "H3": -0.63, "Cl4": -0.74}, "work_function_eV": {"clean": 4.68, "with_it": 5.19}, "d_band_centre_of_the_bonded_atoms_when_clean_eV": 1.13, "largest_move_of_a_slab_atom_Å": 0.05, "wavenumbers_cm-1": "30 38 60 106 117 176 229 419 444 717 755 2088", "poses_and_their_eV_above_it_on_the_structures_mesh": [["Si to 1 Ti", 0.0], ["Si to 1 Si and 1 Ti", 0.0], ["Si to 1 Si and 1 Ti; H to 1 Ti", 0.17], ["Si to 1 Si", 0.3]], "structure_Å": "Cl1 0.00 0.00 2.46; Si2 0.05 1.96 1.62; H3 -0.96 2.67 2.46; Cl4 1.85 2.74 2.48; Ti(s) -0.37 2.34 -0.95"}, "run_times": ["a search for a fragment's poses with the learned potential PET-MAD (76 atoms): 441 s on 16 vCPUs (AMD EPYC).", "relaxations with a learned potential, and not DFT (76 atoms): 10 s on one shared H100.", "rev-vdW-DF2 relaxation of a slab, 6 runs (72 to 76 atoms): 25 to 157 s each on 16 vCPUs (AMD EPYC, Intel Xeon).", "rev-vdW-DF2 single point on a slab, with a search for lower electronic states, 4 runs (72 to 76 atoms): 15 to 245 s each on 16 vCPUs (AMD EPYC).", "r²SCAN+rVV10 single point on a slab, with a search for lower electronic states, 2 runs (72 to 76 atoms): 68 to 126 s each on 16 vCPUs (AMD EPYC).", "optB88-vdW single point on a slab, with a search for lower electronic states, 2 runs (72 to 76 atoms): 23 to 59 s each on 16 vCPUs (AMD EPYC).", "RPBE single point on a slab, with a search for lower electronic states, 2 runs (72 to 76 atoms): 31 to 32 s each on 16 vCPUs (AMD EPYC).", "rev-vdW-DF2 force constants of an adsorbate by finite differences in the DFT code (76 atoms): 336 s on 16 vCPUs (AMD EPYC)."]}